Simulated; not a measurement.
{"formula": "VF3·3H2O", "space_group": "R3m", "property": "lattice thermal conductivity", "of": {"temperature_K": 600}, "method": {"name": "the phonons' Boltzmann equation with three-phonon, four-phonon and isotope scattering but none by spins, and wave-like tunnelling between branches, on forces from r²SCAN+U+rVV10", "program": "The DFT code, phono3py 4.13 and FourPhonon 1.3, with our own scripts for the force constants", "known_error": "In our tests near 300 K, some in PBEsol, crystals that were too anharmonic for this method or had imaginary modes came out at 0.3 to 4 times the measured value."}, "notes": ["The crystal is taken as perfectly ordered, and any mixing of its elements on one kind of site, as in a solid solution, would usually lower the conductivity, and greatly if their masses differ widely.", "The forces are those of the antiferromagnetic state that was calculated, at 0 K. Heat that the spins carry is left out, and so is their scattering of phonons. That scattering would lower the lattice's part, above all where the spins are disordered. In our test at 300 K, MnF₂, MnO and MnTe, and NiO and Fe₂O₃ with a U, came out at 0.7 to 1.4 times their measured conductivities, but Cr₂O₃ at 3.4 times.", "Wavevectors q are in the reciprocal axes of the conventional cell.", "The remaining notes are on the crystal's structure and ground state.", "In our tests on oxides, the gap in r²SCAN with a U missed measured ones by 0.5 eV on average, and was about as often too wide as too narrow.", "r²SCAN+U+rVV10 can choose the wrong magnetic order, or give one to a crystal that really has none."], "caution": "Some of these results are doubtful; see the notes after them.", "structure": {"cell": {"a": 7.259, "c": 7.666}, "sites": [["V", "3a", 0, 0, 0], ["O", "9b", 0.1308, 0.8692, 0.1509], ["H", "18c", 0.0618, 0.3476, 0.1691], ["F", "9b", 0.2053, 0.7947, 0.5272]], "relaxed_in": "r²SCAN+U+rVV10 (U = 1 eV on V)", "starting_structure": "a calculated one from the Materials Project"}, "values": {"conductivity_W_per_m_K": null}, "ground_state": {"method": "r²SCAN+U+rVV10", "program": "dft", "energy_above_hull_meV_per_atom": 0, "magnetic_order": "antiferromagnetic", "kind_of_order_is_decided_in_this_method": false}, "notes_on_the_results": {"notes": ["The conductivity isn't settled, since in displacements as large as thermal motion's at 600 K the cubic forces are 31.7% of the harmonic ones, and we trust force constants of the lattice at rest only up to 30%. The fitted force constants give no imaginary phonon.", "The calculation gives its phonons a mean width of 40.8% of their frequencies, counting none as over 100%, which is too wide for the method, whose limit is 8%. That width may be the method's error, since the crystal has stiff bonds, with phonons up to 3472 cm⁻¹, and where such bonds swing, as in a molecular ion, this method can overstate four-phonon scattering. Without four-phonon scattering, whose calculated rates are unsure once they are so high, the mean width would be 7.5%. Much of the heat would pass by tunnelling between modes, which this method overestimates in a crystal of weakly bound layers, chains or molecules. The solution itself came to 2.20 W/(m K), as a mean over directions. That and the figures below may be far off, and count as no values. In our tests, crystals that were too anharmonic mostly came out at 0.4 to 0.9 times their measured conductivities, but CuI at 4 times. The force constants were fitted to the forces in 54 randomly displaced supercells, with Born charges found by perturbation theory with PBEsol+U, on the crystal as relaxed in that, with a U of 2.4 eV on V.", "By direction, the solution came to 2.95 W/(m K) in the plane of a and b, and 0.71 along c. The lowest isn't settled, since much of it is tunnelling between modes, which this method overestimates across weakly bound layers or chains. The middle principal value, 2.95, may be too high, since 84% of it is tunnelling between modes, which this method overestimates across weakly bound chains or molecules.", "The heat capacity is 3.32 MJ/(m³ K). In displacements as large as classical thermal motion's, the cubic forces are 32% of the harmonic ones. The strongest bonds set that figure, which says little of a loosely held atom. Over all the modes, most of which carry little heat, the phonons' widths are on average 40.8% of their frequencies, and would be 7.5% without four-phonon scattering. Four-phonon collisions make 59% of the scattering of those that carry the heat.", "Half of the heat is carried by phonons below 62 cm⁻¹, and nine tenths below 267, in a spectrum that reaches 3472 and whose widest gap runs from 1685 to 3239. Half is carried by free paths of over 1.7 nm, in modes that hold 0.76% of the heat capacity. Half is carried by phonons that are faster than 2.6 km/s, and half by those that live longer than 0.60 ps. These medians follow whichever modes still carry the heat, so more scattering can raise them.", "By frequency, in steps of 50 cm⁻¹ from zero, the shares of the heat are 37, 29, 9, 5, 6, 7 and 4%, with 3% above 350. By branch, counted from the lowest at each wavevector, the first 6 carry 12, 19, 36, 1, 3 and 6%, and the other 33 together 23%.", "These are the 8 modes with the largest shares of the heat on this mesh of 735 wavevectors, each with its number of equivalent wavevectors, its frequency, speed and lifetime, and their joint share: branch 3 at q = (1/7, 0, 0), ×6, 47 cm⁻¹, 6.1 km/s, 2.7 ps, 12.5%; branch 3 at q = (0, 1/7, 1/5), ×6, 52 cm⁻¹, 4.8 km/s, 1.3 ps, 3.8%; branch 3 at q = (1/7, 0, 1/5), ×6, 60 cm⁻¹, 5.3 km/s, 1.1 ps, 3.7%; branch 3 at q = (1/7, 1/7, 0), ×6, 77 cm⁻¹, 5.2 km/s, 1.1 ps, 3.0%; branch 1 at q = (1/7, 0, 0), ×6, 19 cm⁻¹, 2.5 km/s, 3.8 ps, 3.0%; branch 2 at q = (1/7, 1/7, 1/5), ×12, 44 cm⁻¹, 3.3 km/s, 1.3 ps, 2.7%; branch 2 at q = (1/7, 0, 0), ×6, 20 cm⁻¹, 2.9 km/s, 2.5 ps, 2.7%; branch 3 at q = (0, 0, 1/5), ×2, 31 cm⁻¹, 3.4 km/s, 4.0 ps, 2.6%. The modes nearest Γ also stand for the longer waves that the mesh misses, so their shares, and those of the lowest frequencies, depend on the mesh. The four-phonon rates are sampled at random, so the lifetime and share of a mode that is scattered mostly that way can be far off.", "It would be 41% higher without four-phonon scattering, the same with one isotope of each element, and the same by relaxation times. Tunnelling between modes gives 82% of it, or 1.8 W/(m K), which is left out of the shares of the heat above. Our own correction for the longest sound waves, which phono3py's mesh samples poorly, gives 3% of the conductivity. In grains of 100 nm, whose walls scatter every phonon, it is 2.18 W/(m K), or 99% as much. That includes 1.8 W/(m K) of tunnelling, which was calculated again with the walls' scattering added to the modes' widths. Of the heat in those grains, tunnelling aside, half is carried below 67 cm⁻¹ and nine tenths below 270, and the lowest three branches carry 65%. Tunnelling isn't calculated again for the mean values without four-phonon scattering and with one isotope of each element, but is held at 1.8 W/(m K).", "By the fitted force constants, the lowest optical mode at Γ is 70 cm⁻¹, moving the atoms mostly perpendicular to c, with 51% of its kinetic energy on F and 44% on O; and the lowest mode of the waves that double the cell, at q = (1/2, 0, 1/2), is 45 cm⁻¹, moving the atoms mostly perpendicular to c, with 34% of its kinetic energy on F, 32% on V and 31% on O. A mode can be low because its atoms are heavy, so these shares needn't show which atom is held most loosely.", "At 600 K its phonons are strongly damped. Heat then also shifts their frequencies, which is left out, and can change the value by a third or more. The widths and the four-phonon share may be too high, and the conductivity too low, since the crystal has stiff bonds, with phonons up to 3472 cm⁻¹, and where such bonds swing, as in a molecular ion, this method can overstate four-phonon scattering. Hydrogen's zero-point motion is large, and its effect on the force constants is left out. In our test, r²SCAN gave LiH 1.5 times its measured conductivity, and NaH 3 times a pressed pellet's.", "A separate calculation of its harmonic spectrum, by frozen waves, found no imaginary mode at its own wavevectors.", "The remaining notes are on the crystal's structure and ground state.", "The magnetic order is undecided, since the lowest states are too close to rank with confidence.", "The gap depends on the order: in r²SCAN+U+rVV10 and on the same k-points, another state, with a net moment of 2.0 μB per formula unit, has a gap that is 0.16 eV narrower."]}, "run_times": {"this_property": ["Drawing of randomly displaced supercells: 3 s on 4 vCPUs (Intel Xeon).", "r²SCAN+U+rVV10 single point, 58 runs (spin-polarised): from 11 s (104 atoms, 4 k-points) to 74 s (130 atoms, 4 k-points) on 16 vCPUs, summing to 32 min.", "PBEsol+U single point, 2 runs (26 atoms, 50 k-points, spin-polarised): 9 to 19 s each on 4 vCPUs (Intel Xeon).", "PBEsol+U search for the lowest filling of the orbitals (26 atoms, 16 k-points, spin-polarised, light settings): 43 s on 4 vCPUs (Intel Xeon).", "PBEsol+U relaxation, 3 runs (26 atoms, spin-polarised): from 6 s (162 k-points, 2 steps) to 25 s (50 k-points, 14 steps) on 16 vCPUs, summing to 39 s.", "PBEsol+U single point with band energies, 2 runs (26 atoms, 162 k-points, spin-polarised): 17 s (bands at 33 k-points) and 20 s (bands at 11 k-points) on 16 vCPUs (Intel Xeon).", "PBEsol+U DFPT permittivity and Born charges with their ground state (26 atoms, 4×4×4 k-mesh, further k-points of its own for the field's response, spin-polarised): 17 s on 16 vCPUs (Intel Xeon).", "phono3py and FourPhonon, phonon Boltzmann transport with three-phonon scattering and randomly sampled four-phonon processes, after a fit of force constants to given forces (13 atoms, 735 three-phonon q-points): 3.9 min on 16 vCPUs (Intel Xeon).", "Together these used 10 vCPU-hours."]}}